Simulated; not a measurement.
{"formula": "BiGaTe2", "space_group": "R-3m", "property": "effective masses", "method": {"name": "r²SCAN+rVV10 without spin–orbit coupling or phonons, as the bare bands' conductivity masses, averaged over each edge's carriers at 300 K", "program": "The DFT code and BoltzTraP2 26.3.1", "known_error": "In our tests on two lead chalcogenides, of whose gaps spin–orbit coupling takes much, masses without it were about four times the measured ones or more."}, "notes": ["A carrier's mass is the harmonic mean over directions.", "The distance to the next band is the least at one k-point, among the states within 0.1 eV of the edge.", "Coordinates of k are in the reciprocal axes of the conventional cell.", "The remaining notes are on the crystal's structure and ground state.", "Without spin–orbit coupling, the gap in r²SCAN+rVV10 of a compound of Pb, Bi or Po can be far wider than the real one, as it is in PbTe and Bi₂Te₃.", "With spin–orbit coupling a gap in r²SCAN+rVV10 is usually too narrow, so it needn't be nearer the real one than the gap without."], "caution": "Some of these results are doubtful; see the notes after them.", "structure": {"cell": {"a": 4.417, "c": 21.507}, "sites": [["Bi", "3a", 0, 0, 0], ["Ga", "3b", 0, 0, 0.5], ["Te", "6c", 0, 0, 0.2465]], "relaxed_in": "r²SCAN+rVV10", "starting_structure": "a calculated one from the Alexandria database"}, "values": {"electron_mass_mₑ": 0.18, "electron_masses_by_direction_mₑ": {"in the ab plane": 0.14, "along c": 0.45}, "electron_density_of_states_mass_mₑ": 0.8, "effective_density_of_conduction_states_at_300_K_per_cm3": 1.8e+19, "conduction_bottom_at": "Γ", "distance_to_the_next_conduction_band_eV": 0.0, "hole_mass_mₑ": 0.056, "hole_masses_by_direction_mₑ": {"in the ab plane": 0.047, "along c": 0.092}, "hole_density_of_states_mass_mₑ": 0.26, "effective_density_of_valence_states_at_300_K_per_cm3": 3.3e+18, "valence_top_at": "near k = (0.13, 0, 1.11)", "distance_to_the_next_valence_band_eV": 1.16}, "ground_state": {"method": "r²SCAN+rVV10", "program": "dft", "energy_above_hull_meV_per_atom": 111, "magnetic_order": "none"}, "notes_on_the_results": {"notes": ["Spin–orbit coupling, which is left out, takes much of HSE06's gap, so the real masses may be far from these, and even several times lighter.", "Two bands meet at the conduction bottom, to within 5 meV.", "The valence band comes within 0.02 eV of its top at Γ too.", "HSE06 puts a band edge in another valley, so the masses may differ from these.", "With spin–orbit coupling HSE06 leaves little or no gap, so the real crystal may be a semimetal without these band edges.", "A check of the slopes at some points suggests that the interpolation makes the electrons about 8% too light.", "The remaining notes are on the crystal's structure and ground state.", "Spin–orbit coupling takes the ground state's density of states at the Fermi level from 0.00 to 0.02 per eV per atom."]}, "run_times": {"this_property": ["r²SCAN+rVV10 single point with band energies, 5 runs (4 atoms, 196 k-points): from 8 s (bands at 58 k-points) to 18 s (bands at 276 k-points) on 4 vCPUs, summing to 63 s.", "r²SCAN+rVV10 single point with band energies, 2 runs (4 atoms, 196 k-points, bands at 320 k-points): 7 to 10 s each on 16 vCPUs (AMD EPYC).", "BoltzTraP2, band interpolation and Boltzmann transport (4 atoms, 4 bands, 827 irreducible k-points): 49 s on 4 vCPUs (AMD EPYC).", "Together these used 12 vCPU-minutes."]}}